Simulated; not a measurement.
{"material": "amorphous Si₆₆Ba₁₈Al₁₆ oxynitride with 59% N", "nominal_atomic_percent": {"Al": 6.83, "Ba": 7.68, "N": 33.83, "O": 23.51, "Si": 28.16}, "how_its_cells_were_made": "The learned potential PET-MAD-S 1.6 cooled 6 melts of about 102 atoms (starting temperature 3900 to 4300 K) at 85 to 95 K/ps, with its pressure corrected to DFT's, to 45% of their starting temperature, and then to 300 K in a few ps. VASP, in r²SCAN+rVV10 without spin, then relaxed each glass's atoms and volume at 0 K. Springs kept the hot anions from pairing. So fast a quench leaves more disorder than a real glass has, and the composition may really crystallise or unmix.", "cell": "Number 3 of 6. One cell's values scatter about the glass's.", "atoms_in_the_cell": {"Al": 7, "Ba": 7, "N": 33, "O": 24, "Si": 28}, "structure": {"method": "A learned potential's quench, last relaxed in r²SCAN+rVV10 by our DFT code.", "cubic_cell_side_angstrom": 10.936, "positions_angstrom": {"Al": [[10.11, 1.4, 7.27], [10.28, 6.17, 4.72], [8.91, 9.97, 5.3], [5.03, 7.92, 9.81], [3.64, 6.08, 8.72], [4.57, 7.37, 2.43], [7.76, 8.56, 8.26]], "Ba": [[5.31, 0.67, 10.16], [2.3, 9.75, 1.41], [8.58, 1.21, 2.29], [5.11, 8.91, 6.09], [6.27, 4.69, 0.97], [1.87, 0.42, 5.01], [1.96, 1.8, 9.17]], "N": [[3.37, 8.24, 3.42], [7.7, 6.75, 7.82], [5.01, 3.41, 5.7], [8.4, 9.44, 3.55], [10.68, 2.73, 1.7], [10.47, 0.7, 8.89], [8.75, 3.12, 10.67], [9.01, 0.75, 5.92], [1.08, 5.05, 2.82], [8.99, 8.02, 0.11], [5.37, 6.12, 9.5], [3.78, 5.71, 1.83], [3.65, 8.07, 8.56], [2.48, 8.42, 5.94], [10.92, 4.87, 6.16], [4.39, 0.66, 5.45], [8.77, 10.53, 0.11], [10.48, 5.55, 0.53], [10.16, 7.32, 6.45], [0.91, 9.35, 7.47], [10.66, 9.42, 4.73], [0.55, 3.63, 9.98], [6.34, 7.4, 3.02], [6.5, 9.52, 1.3], [6.54, 9.0, 9.58], [2.66, 3.15, 2.64], [0.49, 9.44, 10.28], [2.39, 5.78, 10.13], [8.35, 6.24, 4.9], [10.47, 6.09, 9.05], [10.15, 7.09, 2.97], [3.27, 5.57, 4.54], [9.13, 9.65, 8.52]], "O": [[6.52, 1.5, 6.81], [7.75, 3.17, 5.19], [7.68, 1.26, 9.21], [10.59, 9.56, 1.92], [6.97, 4.01, 8.74], [7.91, 5.83, 10.24], [7.9, 8.77, 6.32], [1.01, 7.06, 4.76], [0.44, 2.84, 4.28], [2.86, 1.2, 0.56], [0.61, 2.13, 6.72], [4.03, 7.8, 0.49], [2.44, 3.42, 5.85], [3.7, 5.14, 7.31], [6.37, 4.73, 3.65], [1.51, 7.18, 1.29], [5.79, 6.58, 5.56], [1.56, 6.69, 7.65], [8.84, 2.72, 7.59], [5.97, 10.2, 3.81], [3.95, 0.73, 2.79], [6.12, 1.97, 3.67], [4.23, 1.73, 7.99], [5.02, 2.53, 1.1]], "Si": [[2.68, 7.28, 4.6], [3.68, 4.51, 5.86], [6.85, 9.08, 2.88], [9.4, 6.48, 10.39], [4.91, 1.84, 6.55], [9.95, 8.75, 3.25], [8.12, 2.91, 9.15], [2.89, 6.52, 0.61], [8.92, 0.17, 9.44], [0.88, 3.33, 2.75], [8.4, 7.12, 6.32], [7.95, 1.99, 6.29], [6.25, 3.38, 4.56], [0.82, 3.47, 5.78], [10.3, 3.48, 0.24], [0.27, 6.28, 1.95], [7.56, 9.15, 0.07], [0.57, 8.41, 5.85], [5.11, 0.65, 3.95], [6.73, 6.29, 4.31], [2.84, 4.88, 2.99], [3.62, 2.02, 1.72], [0.03, 6.11, 7.39], [10.84, 9.86, 8.75], [0.74, 5.27, 10.05], [2.26, 8.22, 7.64], [10.1, 9.35, 0.33], [6.9, 5.69, 8.91]]}}, "density": {"method": "The volume that VASP's r²SCAN+rVV10 gave after the learned potential's quench.", "known_error": "It was 4% from the measured density (root mean square) in 45 oxide glasses and dense films.", "g_per_cm3": 3.53}, "thermal_conductivity": {"method": "Calculated by the harmonic theory of Allen and Feldman, in r²SCAN+rVV10 without spin, by our plane-wave PAW DFT code. That relaxed the cell's atoms again at its volume, to 0.003 eV/Å, and found its force constants by perturbation theory, at 500 eV and Γ. They were interpolated to 4×4×4 wavevectors, with the long-ranged forces of the Born charges. A mode's diffusivity sums its couplings to the others by the heat flux, and we gave that sum's delta function a Gaussian's standard deviation of 1.6 meV, which is four spacings of the lower half of the modes. The modes have Bose–Einstein statistics, and the structure is frozen at every temperature. Anharmonicity, the long free paths of sound waves, any electrons' heat and a film's interfaces are left out.", "known_error": "It usually reads low, and it failed its check on films. For about 55 bulk oxide glasses at room temperature, it gave a median 0.8 of the measured value, and 0.65 to 1.1 for eight in ten. About a quarter of those were measured as diffusivities, which we multiplied by our own heat capacities. For 19 oxide and nitride films the median was 0.8 too, but that range was 0.5 to 1.6, and it predicted the changes between one laboratory's films no better than assuming none. In–Zn and In–Ga–Zn oxides read 0.45 to 0.75, and no oxide of Hf or Zr could be checked. Other temperatures are nearly unchecked, and the cold values can be much lower still, as Si₃N₄'s was at 100 K.", "at_300_k_w_per_m_k": 0.86, "along_x_y_and_z_at_300_k_w_per_m_k": [0.91, 0.727, 0.942], "by_temperature_w_per_m_k": {"100 K": 0.351, "150 K": 0.537, "200 K": 0.677, "250 K": 0.781, "300 K": 0.86, "400 K": 0.966, "500 K": 1.03, "600 K": 1.07}}, "dielectric_response": {"method": "Perturbation theory in r²SCAN+rVV10 by our DFT code, on a shifted 2×2×2 mesh, with the ions' part from the harmonic modes at Γ. One soft mode can dominate that part in a cell.", "known_error": "These weren't themselves checked against measurements. In 356 oxide cells both constants were a median 2% above those of a method in VASP, whose static constant erred by about 25% against measured oxides. That one was 1.6 to 1.8 times too high for five of nine films with much La or Zr, and only 0.4 to 0.6 of the four highest measured constants, those of Nb₂O₅, SrTa₂O₆, LaLuO₃ and a bismuth borate.", "electronic_dielectric_constant": 3.47, "static_dielectric_constant": 9.24, "mean_born_charges_e": {"Al": 2.67, "Ba": 2.74, "N": -2.31, "O": -2.03, "Si": 3.1}}, "run_times": ["r²SCAN+rVV10 relaxation, perturbation theory with a field and Allen–Feldman sums in our DFT code (99 atoms): 408 s on 16 vCPUs (AMD EPYC)."]}